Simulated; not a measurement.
{"formula": "Ag3ZnF7", "space_group": "Cm", "property": "surface energy and band edges", "of": {"face": "(1 0 0)", "terminations": ["half a plane of F, with F at 1.19 Å and 2 F at 1.32 Å beneath it as cut", "half a plane of F, with 2 F at 0.26 Å beneath it as cut"]}, "method": {"name": "r²SCAN on a slab", "program": "dft"}, "notes": ["The cut leaves half of one plane on each side, and a face that ends in a whole plane can have very different values.", "The cut breaks 15.0 Ag–F (2.31 to 2.60 Å) and 1.2 Zn–F (1.99 Å) bonds per nm², for the two new faces together.", "The slab's two sides differ, so its energy and stress are their means, and any pair of numbers is in the order of the terminations.", "The slab is bare and stoichiometric. A learned potential (PET-OMat) chose its cut and starting positions, from which r²SCAN relaxed it, with its middle held.", "The remaining notes are on the crystal's structure and ground state.", "r²SCAN can choose the wrong magnetic order, or give one to a crystal that really has none."], "caution": "Some of these results are doubtful; see the notes after them.", "structure": {"cell": {"a": 7.563, "b": 7.767, "c": 5.572, "beta": 114.2}, "sites": [["Ag", "2a", 0, 0, 0], ["Ag", "4b", 0.0077, 0.2745, 0.5018], ["Zn", "2a", 0.5036, 0, 0.9999], ["F", "2a", 0.3341, 0, 0.1947], ["F", "2a", 0.6621, 0, 0.778], ["F", "2a", 0.9959, 0, 0.4585], ["F", "4b", 0.1429, 0.3019, 0.2446], ["F", "4b", 0.3713, 0.2045, 0.7591]], "relaxed_in": "r²SCAN", "starting_structure": "a calculated one from the Alexandria database", "slab": {"atoms": 132, "thickness_A": 20.7, "surface_cell": {"a": 7.77, "b": 11.14, "gamma": 90.0}}}, "values": {"mean_surface_energy_J_per_m2": null, "ionisation_energy_eV": null, "electron_affinity_eV": null}, "ground_state": {"method": "r²SCAN", "program": "dft", "energy_above_hull_meV_per_atom": 63, "magnetic_order": "antiferromagnetic"}, "notes_on_the_results": {"notes": ["Those differ slightly, which adds to the error of any difference between the runs, and can by itself fail a check.", "More than 3.5 Å below the face, neighbouring atoms move 0.8 Å against each other as the slab relaxes, so it may no longer be a piece of this crystal. So its figures are unreliable, and none is given as a value.", "The remaining notes are on the crystal's structure and ground state.", "Started from a learned potential's guess instead, DFT relaxes the crystal into another form, with space group P-1 and 13.65 Å³ per atom, which is 5 meV per atom lower.", "Without a U, the gap in r²SCAN of a compound with moments on an open d shell can be several times too narrow."], "on_the_method": {"known_error": "None applies, since it gives no value."}}, "run_times": {"this_property": ["The learned potential PET-OMat, first guess at the structure, which DFT may not use (11 atoms): 13 s on 4 vCPUs (AMD EPYC).", "The learned potential PET-OMat, screening and relaxations of candidate slabs, 3 runs (at most 96 atoms): from 1.7 min (1 face) to 6.3 min (13 faces) on 16 vCPUs (Intel Xeon), summing to 10 min.", "r²SCAN single point, 31 runs (spin-polarised): from 17 s (11 atoms, 240 k-points) to 28 min (132 atoms, 12 k-points, cell with vacuum) on 16 vCPUs, summing to 4.6 h.", "r²SCAN single point (132 atoms, 35 k-points, spin-polarised, cell with vacuum): 19 min on 32 vCPUs (Intel Xeon).", "r²SCAN relaxation in a fixed cell, 13 runs (spin-polarised, cell with vacuum): from 3.0 min (33 atoms, 49 k-points, 3 steps) to 20 min (66 atoms, 35 k-points, 6 steps) on 16 vCPUs (Intel Xeon), summing to 2.4 h.", "r²SCAN relaxation in a fixed cell (132 atoms, 20 k-points, spin-polarised, cell with vacuum, 9 steps): 36 min on 32 vCPUs (Intel Xeon).", "r²SCAN single point with band energies, 3 runs (spin-polarised): from 15 s (11 atoms, 147 k-points, bands at 1 k-point) to 26 min (66 atoms, 70 k-points, bands at 29 k-points, cell with vacuum) on 16 vCPUs (Intel Xeon), summing to 39 min.", "r²SCAN single point with band energies (132 atoms, 35 k-points, bands at 17 k-points, spin-polarised, cell with vacuum): 32 min on 32 vCPUs (Intel Xeon).", "r²SCAN single point with band energies (11 atoms, 48 k-points, bands at 1 k-point, spin-polarised): 26 s on 4 vCPUs (Intel Xeon).", "r²SCAN single point (132 atoms, 35 k-points, spin-polarised, cell with vacuum): 76 min on 32 vCPUs (Intel Xeon).", "r²SCAN relaxation in a fixed cell, with its SCF unconverged (33 atoms, 25 k-points, spin-polarised, cell with vacuum): 13 min on 16 vCPUs (Intel Xeon).", "r²SCAN relaxation in a fixed cell (33 atoms, 25 k-points, spin-polarised, cell with vacuum, 17 steps): 96 min on 32 vCPUs (Intel Xeon).", "HSE06 single point with band energies (11 atoms, 48 k-points, bands at 4 k-points, spin-polarised): 42 s on 16 vCPUs (Intel Xeon).", "Together these used 269 vCPU-hours.", "These runs were for 6 cuts of its faces together."]}}